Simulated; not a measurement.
{"formula": "TlMnAs3S6", "space_group": "P31c", "property": "effective masses", "method": {"name": "r²SCAN without spin–orbit coupling or phonons, as the bare bands' conductivity masses, averaged over each edge's carriers at 300 K", "program": "The DFT code and BoltzTraP2 26.3.1", "known_error": "We have no test on magnets or on bands as narrow as its holes', whose masses depend strongly on the functional, and whose real carriers often hop as small polarons."}, "notes": ["A carrier's mass is the harmonic mean over directions.", "The distance to the next band is the least at one k-point, among the states within 0.1 eV of the edge.", "The masses are averaged over magnetic domains.", "Spin–orbit coupling on its heavy atoms can change the masses markedly.", "The moments are held in their order, which a real crystal may have lost at 300 K. Another order, even of nearly the same energy, can halve or double a heavy mass.", "The remaining notes are on the crystal's structure and ground state.", "r²SCAN can choose the wrong magnetic order, or give one to a crystal that really has none."], "caution": "The crystal's structure or ground state is in some doubt; see the notes after the results.", "values": {"electron_mass_mₑ": 1.4, "electron_masses_by_direction_mₑ": {"in the ab plane": 2.1, "along c": 0.85}, "electron_density_of_states_mass_mₑ": 2.9, "effective_density_of_conduction_states_at_300_K_per_cm3": 1.2e+20, "distance_to_the_next_conduction_band_of_its_spin_eV": 0.0, "hole_mass_mₑ": 4.8, "hole_masses_by_direction_mₑ": {"in the ab plane": 6.4, "along c": 3.2}, "hole_density_of_states_mass_mₑ": 7.5, "effective_density_of_valence_states_at_300_K_per_cm3": 5.2e+20, "distance_to_the_next_valence_band_of_its_spin_eV": 0.0}, "structure": {"cell": {"a": 9.848, "c": 6.467}, "sites": [["Tl", "2b", "1/3", "2/3", 0], ["Mn", "2a", 0, 0, 0.2302], ["As", "6c", 0.0784, 0.3686, 0.4336], ["S", "6c", 0.0344, 0.4966, 0.7033], ["S", "6c", 0.1163, 0.2402, 0.9823]], "relaxed_in": "r²SCAN", "starting_structure": "a measured one from the Crystallography Open Database"}, "ground_state": {"method": "r²SCAN", "program": "dft", "energy_above_hull_meV_per_atom": 4, "magnetic_order": "antiferromagnetic"}, "notes_on_the_results": {"notes": ["The magnetic cell is twice as large as the crystal's primitive cell. That folds the bands, so the next band can be the same one, brought from another wavevector.", "The remaining notes are on the crystal's structure and ground state.", "Without a U, the gap in r²SCAN of a compound with moments on an open d shell can be several times too narrow."]}, "run_times": {"this_property": ["r²SCAN single point with band energies, 9 runs (44 atoms, 40 k-points, spin-polarised): from 60 s (bands at 2 k-points) to 11 min (bands at 257 k-points) on 16 vCPUs (AMD EPYC), summing to 56 min.", "BoltzTraP2, band interpolation and Boltzmann transport (44 atoms, 24 bands, 454 irreducible k-points): 12 s on 4 vCPUs (Intel Xeon).", "Together these used 15 vCPU-hours."]}}